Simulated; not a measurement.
{"formula": "NaNbO2", "space_group": "P6_3/mmc", "property": "phonon spectrum", "method": {"name": "harmonic phonons by finite displacements in r²SCAN", "program": "The DFT code for the forces and phonopy 4.13 for the interpolation, with our own scripts for the force constants and sums", "known_error": "In our tests of r²SCAN on insulators without moments, the highest optical frequency at Γ, without any longitudinal shift, was typically 1.3% from the measured one (91 crystals) and the entropy at 298 K 1.2% (62), with nine in ten within about 6 and 4%, but one soft polar mode was 30% too low."}, "notes": ["The force constants are from frozen waves at 8 distinct wavevectors, on a superlattice that is at least 10 Å across.", "The LO–TO splitting is from Born charges and ε∞ found by perturbation theory with r²SCAN.", "The optical frequencies at Γ are without the shift of the longitudinal modes.", "The sums over the modes are given whether or not the crystal survives to each temperature, and leave out anharmonicity and thermal expansion.", "An instability between the calculated wavevectors could be missed, as could a weak one to a uniform strain.", "The Debye temperature is that of a Debye spectrum with the same mean frequency, and can lie far from the usual one, which rests on the sound waves.", "The dispersion's lines are in the reciprocal axes of the conventional cell, and run from Γ up to the wave that doubles the primitive cell. A point with * is interpolated, which is least sure for the lowest branches, and can make a real mode imaginary. At ζ = 0 the longitudinal modes have their shift for that direction.", "The remaining notes are on the crystal's structure and ground state.", "The gap in r²SCAN is typically 20 to 30% too narrow, by our tests."], "structure": {"cell": {"a": 2.957, "c": 11.507}, "sites": [["Na", "2a", 0, 0, 0], ["Nb", "2c", "1/3", "2/3", 0.25], ["O", "4f", "1/3", "2/3", 0.6367]], "relaxed_in": "r²SCAN", "starting_structure": "a measured one from the Crystallography Open Database"}, "values": {"has_imaginary_modes": false, "highest_frequency_cm-1": 704, "optical_frequencies_at_gamma_cm-1": [79, 79, 142, 172, 172, 193, 193, 310, 316, 423, 423, 427, 427, 448, 448, 451, 451, 629, 638, 652, 698], "highest_longitudinal_frequency_at_gamma_cm-1": 704, "frequencies_at_zone_boundary_cm-1": {"A": [53, 53, 53, 53, 94, 94, 184, 184, 184, 184, 339, 339, 425, 425, 425, 425, 450, 450, 450, 450, 645, 645, 701, 701], "M": [197, 199, 240, 243, 244, 247, 255, 260, 294, 310, 347, 359, 428, 436, 436, 443, 452, 468, 492, 493, 517, 518, 552, 557], "L": [198, 198, 243, 243, 245, 245, 255, 255, 302, 302, 354, 354, 431, 431, 441, 441, 460, 460, 492, 492, 518, 518, 555, 555]}, "dispersion_cm-1": {"(ζ, 0, 0)": {"ζ = 0": [0, 0, 0, 79, 79, 142, 172, 172, 193, 195, 310, 316, 423, 423, 427, 427, 448, 448, 451, 513, 629, 638, 652, 698], "ζ = 1/8*": [71, 78, 113, 131, 133, 149, 176, 197, 207, 217, 286, 300, 422, 427, 437, 447, 449, 452, 481, 505, 598, 611, 619, 657], "ζ = 1/4*": [142, 146, 159, 173, 186, 210, 227, 241, 260, 261, 282, 292, 423, 429, 448, 453, 460, 463, 485, 489, 553, 566, 595, 607], "ζ = 3/8*": [187, 195, 206, 220, 223, 232, 246, 266, 282, 299, 323, 335, 426, 433, 441, 447, 464, 472, 486, 489, 522, 543, 552, 576], "ζ = 1/2": [197, 199, 240, 243, 244, 247, 255, 260, 294, 310, 347, 359, 428, 436, 436, 443, 452, 468, 492, 493, 517, 518, 552, 557]}, "(ζ, ζ, 0)": {"ζ = 0": [0, 0, 0, 79, 79, 142, 172, 172, 193, 195, 310, 316, 423, 423, 427, 427, 448, 448, 451, 513, 629, 638, 652, 698], "ζ = 1/6": [163, 169, 171, 198, 201, 222, 240, 255, 270, 276, 276, 301, 430, 430, 453, 454, 464, 464, 479, 480, 545, 549, 587, 589], "ζ = 1/4*": [222, 224, 231, 241, 248, 261, 270, 275, 276, 290, 334, 335, 439, 445, 452, 452, 470, 471, 471, 473, 493, 519, 530, 556], "ζ = 1/3": [247, 247, 257, 257, 258, 258, 272, 272, 322, 322, 330, 330, 448, 448, 462, 462, 462, 465, 466, 469, 474, 474, 531, 531], "ζ = 1/2": [197, 199, 240, 243, 244, 247, 255, 260, 294, 310, 347, 359, 428, 436, 436, 443, 452, 468, 492, 493, 517, 518, 552, 557]}, "(0, 0, ζ)": {"ζ = 0": [0, 0, 0, 79, 79, 142, 172, 172, 193, 193, 316, 358, 423, 423, 427, 427, 448, 448, 451, 451, 638, 652, 698, 704], "ζ = 1/8*": [14, 14, 25, 77, 77, 139, 173, 173, 192, 192, 318, 356, 423, 423, 427, 427, 448, 448, 451, 451, 639, 652, 698, 704], "ζ = 1/4*": [28, 28, 49, 72, 72, 129, 176, 176, 190, 190, 323, 353, 423, 423, 427, 427, 448, 448, 450, 450, 640, 650, 699, 703], "ζ = 3/8*": [41, 41, 63, 63, 73, 113, 180, 180, 187, 187, 331, 347, 424, 424, 426, 426, 449, 449, 450, 450, 643, 648, 700, 702], "ζ = 1/2": [53, 53, 53, 53, 94, 94, 184, 184, 184, 184, 339, 339, 425, 425, 425, 425, 450, 450, 450, 450, 645, 645, 701, 701]}}, "density_of_states": {"bin_width_cm-1": 40, "percent_of_modes": [0, 1, 1, 3, 7, 11, 15, 9, 4, 0, 7, 21, 9, 7, 4, 2, 0, 0]}, "mean_frequency_cm-1": 365, "mean_frequency_by_element_cm-1": {"Na": 247, "Nb": 281, "O": 466}, "debye_temperature_of_the_mean_frequency_K": 700, "widest_gap_cm-1": 63, "branch_groups": [{"branches": 12, "range_cm-1": [0, 359], "kinetic_energy_percent": {"Na": 49, "Nb": 43}}, {"branches": 12, "range_cm-1": [422, 704], "kinetic_energy_percent": {"O": 92}}], "zero_point_energy_meV_per_atom": 67.8, "vibrational_free_energy_meV_per_atom": {"50 K": 68, "100 K": 67, "200 K": 61, "298 K": 48, "600 K": -28, "1000 K": -185}, "vibrational_entropy_J_per_K_mol_atoms": {"50 K": 0.3, "100 K": 2.5, "200 K": 9.4, "298 K": 16.2, "600 K": 31.3, "1000 K": 43.5}, "isochoric_heat_capacity_J_per_K_mol_atoms": {"50 K": 1.1, "100 K": 5.8, "200 K": 14.6, "298 K": 19.1, "600 K": 23.2, "1000 K": 24.3}, "isochoric_specific_heat_at_298_K_J_per_g_K": 0.517, "mean_on_site_force_constant_N_per_m": {"Na": 87, "Nb": 504, "O": 213}, "rms_displacement_along_one_axis_at_298_K_Å": {"Na": 0.082, "Nb": 0.046, "O": 0.063}, "rms_displacement_along_one_axis_at_0_K_Å": {"Na": 0.056, "Nb": 0.028, "O": 0.05}, "rms_displacement_by_axis_at_298_K_Å": {"Na": {"c": 0.077, "perpendicular to c": 0.084}, "Nb": {"c": 0.048, "perpendicular to c": 0.044}, "O": {"c": 0.061, "perpendicular to c": 0.064}}}, "ground_state": {"method": "r²SCAN", "program": "dft", "energy_above_hull_meV_per_atom": 0, "magnetic_order": "none"}, "notes_on_the_results": {"notes": ["The zone's boundary is listed only where a wave doubles the cell. The softest mode there has 68% of its kinetic energy on Nb, 21% on O and 10% on Na, and moves the atoms mostly perpendicular to c."]}, "run_times": {"this_property": ["r²SCAN single point, 7 runs (8 atoms, 432 k-points): 8 to 26 s each on 4 vCPUs (AMD EPYC), summing to 2.6 min.", "r²SCAN single point, 24 runs: from 14 s (16 atoms, 216 k-points) to 58 s (48 atoms, 72 k-points) on 16 vCPUs (AMD EPYC), summing to 12 min.", "r²SCAN DFPT permittivity and Born charges with their ground state (8 atoms, 243 k-points, further k-points of its own for the field's response): 22 s on 4 vCPUs (AMD EPYC).", "phonopy, phonon spectrum and thermal properties from given force constants (8 atoms): 2 s on 4 vCPUs (AMD EPYC).", "phonopy, phonon density of states from given force constants (8 atoms): 2 s on 4 vCPUs (AMD EPYC).", "phonopy, phonon dispersion from given force constants (8 atoms): 2 s on 4 vCPUs (AMD EPYC).", "Together these used 3.4 vCPU-hours."]}}